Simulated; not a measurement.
{"formula": "Ca3C3Te", "space_group": "P-6m2", "property": "refractive index and optical absorption", "method": {"name": "r²SCAN by independent particles, moved to HSE06's gap, without excitons, local fields, phonons or spin–orbit coupling", "program": "dft", "known_error": "In our tests on 54 crystals with direct gaps over 1.2 eV, it missed the refractive index measured below the gap by 3% on average, while Abbe numbers were about a quarter too high, and absorption near the edge was often only half the measured."}, "notes": ["Local fields, which are strong in a molecule or a molecular ion, would lower the index most along its bonds, and can halve the birefringence. If p, d or f levels of Te form a band edge, spin–orbit coupling mixes them, which can brighten a weak or forbidden transition, though not one that parity forbids.", "The onsets share the error of HSE06's gap. In our tests on 150 semiconductors to which it gave 1 to 4 eV, HSE06 missed the measured gap by 0.3 eV on average, and was up to about 1 eV too narrow in ionic ones.", "The remaining notes are on the crystal's structure and ground state.", "With spin–orbit coupling a gap in r²SCAN is usually too narrow, so it needn't be nearer the real one than the gap without."], "caution": "Some of these results are doubtful; see the notes after them.", "values": {"refractive_index_at_long_wavelengths": 2.46, "electronic_permittivity": 6.05, "refractive_index_at_589_nm": 2.79, "refractive_index_at_589_nm_by_polarisation": {"across c": 2.44, "along c": 3.38}, "birefringence_at_long_wavelengths": 0.549, "birefringence_at_589_nm": 0.939, "abbe_number": null, "onset_of_direct_absorption_at_1_per_μm_eV": 2.53, "onset_above_band_gap_eV": 1.09, "onset_of_direct_absorption_at_10_per_μm_eV": 2.61, "direct_absorption_at_589_nm_per_μm": 0, "efficiency_of_an_ideal_solar_cell_0.5_μm_thick_by_direct_absorption_percent": 6.5}, "structure": {"cell": {"a": 4.157, "c": 9.571}, "sites": [["Ca", "1a", 0, 0, 0], ["Ca", "2h", "1/3", "2/3", 0.2929], ["C", "1e", "2/3", "1/3", 0], ["C", "2i", "2/3", "1/3", 0.1391], ["Te", "1b", 0, 0, 0.5]], "relaxed_in": "r²SCAN", "starting_structure": "a calculated one from the Open Quantum Materials Database"}, "ground_state": {"method": "r²SCAN", "program": "dft", "energy_above_hull_meV_per_atom": 116, "magnetic_order": "none"}, "notes_on_the_results": {"notes": ["Every transition is moved up by 0.38 eV, which makes the least direct gap 2.18 eV, as in HSE06. The band gap in HSE06 is 1.43 eV, and without phonons nothing is absorbed between the two.", "The transition across r²SCAN's least direct gap, at A, is forbidden or nearly so: its Kane energy 2|p|²/m is under 0.01 eV. The first transition at that point whose mean Kane energy is 1 eV or more lies 0.98 eV higher.", "Direct absorption that is under 1 per μm, but can still matter in a thick piece, begins at the least direct gap of 2.18 eV.", "The polarisations' onsets lie close together: their spread, from where one reaches 1 per μm to where all do, is 0.02 eV.", "Up to 9 eV, the mean ε₂, smoothed by 0.1 eV, has peaks of 5.8 at 2.9 eV, 5.9 at 4.8 eV, 7.7 at 6.5 eV and 5.9 at 7.5 eV.", "The mean index rises by 0.7414 from 656 to 486 nm, for an Abbe number of 2.4, which doesn't count, since the crystal absorbs at or near those wavelengths.", "Sunlight (AM1.5G) offers 31.4 mA/cm² above the band gap of 1.43 eV, of which a film 500 nm thick on a mirror, with no reflection at its front, absorbs 6.4 by direct transitions. With only the radiative loss of a perfect absorber with that gap, a film's efficiency would be 6.5%. With so indirect a gap a real film also absorbs with a phonon's help, as silicon does, and could be far more efficient.", "Spin–orbit coupling, which is left out, narrows the least direct gap by 0.21 eV, and may move the onsets by as much. The absorption at 589 nm could then be much stronger.", "The remaining notes are on the crystal's structure and ground state.", "Without spin–orbit coupling, a narrow gap in r²SCAN of a compound of Sb, Te, Hg or Tl can be too wide as well as too narrow."]}, "run_times": {"this_property": ["HSE06 single point with band energies (7 atoms, 147 k-points, bands at 5 k-points): 14 s on 16 vCPUs (AMD EPYC).", "r²SCAN single point with independent-particle optics (7 atoms, 147 k-points, 72 bands, k·p interpolation between the k-points): 45 s on 4 vCPUs (AMD EPYC).", "r²SCAN single point with independent-particle optics (7 atoms, 147 k-points, 1 k-point for the optics, 27 empty bands): 8 s on 4 vCPUs (AMD EPYC).", "Together these used 7.3 vCPU-minutes."]}}